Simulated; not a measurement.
{"formula": "Sc2S2BrCl", "space_group": "Pmm2", "property": "electric field gradients and quadrupole couplings", "method": {"name": "r²SCAN+rVV10", "program": "dft", "known_error": "In our tests on 74 crystals, 83 quadrupole couplings of various elements lay typically 10% from the measured ones, and within 25% four times in five, though small ones can be far off."}, "notes": ["The gradients are for atoms at rest. Vzz is the tensor's principal value of largest size. A coupling is the size of eQVzz/h, for the isotope's tabulated quadrupole moment Q (Stone, IAEA, INDC(NDS)-0833, 2021). A site's number counts its element's sites in the structure's order.", "The remaining notes are on the crystal's structure and ground state.", "The gap in r²SCAN+rVV10 is typically 20 to 30% too narrow, by our tests."], "caution": "Some of these results are doubtful; see the notes after them.", "structure": {"cell": {"a": 3.715, "b": 5.094, "c": 7.649}, "sites": [["Sc", "1a", 0, 0, 0], ["Sc", "1d", 0.5, 0.5, 0.2693], ["S", "1b", 0, 0.5, 0.0371], ["S", "1c", 0.5, 0, 0.2338], ["Br", "1b", 0, 0.5, 0.5151], ["Cl", "1c", 0.5, 0, 0.78]], "relaxed_in": "r²SCAN+rVV10", "starting_structure": "a calculated one, made by putting other elements into a structure from the Materials Project or the Crystallography Open Database and relaxing it with the learned potential PET-OMat"}, "values": {"sites": {"Sc1": {"Vzz_1e21_V_per_m2": -0.85, "asymmetry": 0.73, "isotope": "45Sc", "quadrupole_coupling_size_MHz": 4.52, "highest_NQR_line_MHz": 0.915}, "Sc2": {"Vzz_1e21_V_per_m2": 0.5, "asymmetry": 0.05, "isotope": "45Sc", "quadrupole_coupling_size_MHz": 2.66, "highest_NQR_line_MHz": 0.57}, "S1": {"Vzz_1e21_V_per_m2": 1.35, "asymmetry": 0.25, "isotope": "33S", "quadrupole_coupling_size_MHz": 2.27, "highest_NQR_line_MHz": 1.15}, "S2": {"Vzz_1e21_V_per_m2": 1.35, "asymmetry": 0.97, "isotope": "33S", "quadrupole_coupling_size_MHz": 2.26, "highest_NQR_line_MHz": 1.29}, "Br": {"Vzz_1e21_V_per_m2": -10.9, "asymmetry": 0.05, "isotope": "79Br", "quadrupole_coupling_size_MHz": 81.4, "highest_NQR_line_MHz": 40.7}, "Cl": {"Vzz_1e21_V_per_m2": -4.9, "asymmetry": 0.6, "Vzz_axis": "along b", "isotope": "35Cl", "quadrupole_coupling_size_MHz": 9.69, "highest_NQR_line_MHz": 5.12}}}, "ground_state": {"method": "r²SCAN+rVV10", "program": "dft", "energy_above_hull_meV_per_atom": 1, "magnetic_order": "none"}, "notes_on_the_results": {"notes": ["By Löwdin's projections, Cl's p orbital along the axis of Vzz holds 1.88 electrons, and the two across it 1.79 each on average. These counts move charge from anions to cations, so they compare only between sites with like neighbours, and to about 0.03 electron. In our tests an imbalance of under 0.2 electron followed the gradient poorly.", "Where the asymmetry is near 1, Vzz's sign and axis say little."]}, "run_times": {"this_property": ["r²SCAN+rVV10 single point with electric field gradients (6 atoms, 280 k-points): 15 s on 4 vCPUs (Intel Xeon).", "r²SCAN+rVV10 single point (6 atoms, 280 k-points): 28 s on 4 vCPUs (Intel Xeon).", "Together these used 2.9 vCPU-minutes."]}}